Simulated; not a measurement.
{"formula": "Ta2MoAu", "space_group": "P4/mmm", "property": "orbital make-up of the electronic states", "method": {"name": "r²SCAN, with Löwdin's projections of the states", "program": "our DFT code", "known_error": "In our tests on 61 crystals, our DFT code and VASP agreed within 0.05 eV on a centre and 1 point on a share nine times in ten, but another choice of orbitals often changes a share by 10 to 60% of itself, and typically moves a centre by 0.1 eV, or by 0.3 for an early metal's d and 0.7 for a metal's p."}, "notes": ["Our DFT code projects the states on free atoms' orbitals, made orthogonal by Löwdin's method, and our own script averages over energy, so counts and shares are approximate.", "A shell's centre is the mean energy of the middle 80% of its filled states, over all its element's atoms, and its marks are the means around their 10% and 90% points. Its count includes its share of the bonds, so a formally empty shell has one too.", "Energies are from the Fermi level, and states are counted down to −12 eV, or −17 for Ta 5d and Mo 4d. A shell may have gaps between its marks, so its centre is a mean and needn't be a level. Weight in a distant band can pull a mark far out, and the centre too.", "Densities of states are of both spins, and are converged to about 5%, except beside narrow peaks and in dips. Those at the Fermi level are averaged over about 0.1 eV, so beside a steep edge they take in its tail.", "The rest of the states lies in shells that aren't named, such as most elements' outer s, or in no orbital, as between the atoms. Most metals' empty p shells aren't projected on, so their neighbours' counts and shares take in part of that weight.", "These states are calculated without spin–orbit coupling, which would split Au 5d and Ta 5d."], "structure": {"cell": {"a": 3.308, "c": 6.271}, "sites": [["Ta", "2g", 0, 0, 0.2346], ["Mo", "1c", 0.5, 0.5, 0], ["Au", "1d", 0.5, 0.5, 0.5]], "relaxed_in": "r²SCAN", "starting_structure": "a calculated one from the Alexandria database"}, "values": {"filled_shells": {"Ta 5d": {"electrons_per_atom": 3.9, "centre_eV": -2.56, "lower_mark_eV": -5.8, "upper_mark_eV": -0.4}, "Mo 4d": {"electrons_per_atom": 5.4, "centre_eV": -2.48, "lower_mark_eV": -4.5, "upper_mark_eV": -1.0}, "Au 5d": {"electrons_per_atom": 9.4, "centre_eV": -5.58, "lower_mark_eV": -6.5, "upper_mark_eV": -3.3}}, "states_at_the_fermi_level_per_eV_per_atom": 0.7, "mean_states_per_eV_per_atom_in_ranges_from_the_fermi_level": {"−1.5 to 0 eV": 0.69, "−0.3 to 0 eV": 0.77, "0 to 0.3 eV": 0.7, "0 to 1.5 eV": 0.61}, "shares_at_the_fermi_level_percent": {"Ta 5d": 64, "Mo 4d": 12, "Au 5d": 7, "the rest": 17}, "states_at_the_fermi_level_per_eV_per_atom_of_its_element": {"Ta 5d": 0.9, "Mo 4d": 0.33, "Au 5d": 0.2}}, "ground_state": {"method": "r²SCAN", "program": "our DFT code", "energy_above_hull_meV_per_atom": 71, "magnetic_order": "none"}, "notes_on_the_results": {"notes": ["Within 1.5 eV of the Fermi level the density of states, per eV and atom and averaged over about 0.1 eV, is highest (0.84) at the upper end of that range. Within 1.5 eV of the Fermi level it is lowest (0.46) at +0.60 eV."]}, "run_times": {"this_property": ["Our DFT code, r²SCAN single point with density of states (4 atoms, 726 k-points, 4,400-point k-mesh for the density of states): 54 s on 4 vCPUs (Intel Xeon)."]}}